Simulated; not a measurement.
{"material": "amorphous Al₆₀Zr₂₉Lu₁₁ oxide", "nominal_atomic_percent": {"Al": 22.68, "Lu": 4.16, "O": 62.19, "Zr": 10.96}, "how_its_cells_were_made": "The learned potential PET-MAD-S 1.6 cooled 6 melts of about 100 atoms (starting temperature 3400 to 3900 K) at 76 to 87 K/ps, with its pressure corrected to DFT's, to 45% of their starting temperature, and then to 300 K in a few ps. VASP, in r²SCAN+rVV10 without spin, then relaxed each glass's atoms and volume at 0 K. Springs kept the hot anions from pairing. So fast a quench leaves more disorder than a real glass has, and the composition may really crystallise or unmix.", "cells": 6, "density": {"method": "The volume that VASP's r²SCAN+rVV10 gave after the learned potential's quench.", "known_error": "It was 4% from the measured density (root mean square) in 45 oxide glasses and dense films.", "g_per_cm3": 4.72}, "thermal_conductivity": {"method": "Calculated by the harmonic theory of Allen and Feldman, in r²SCAN+rVV10 without spin, by our plane-wave PAW DFT code. That relaxed each cell's atoms again at its volume, to 0.003 eV/Å, and found its force constants by perturbation theory, at 500 eV and Γ. They were interpolated to 4×4×4 wavevectors, with the long-ranged forces of the Born charges. A mode's diffusivity sums its couplings to the others by the heat flux, and we gave that sum's delta function a Gaussian's standard deviation of 1.3 to 1.4 meV, which is four spacings of the lower half of the modes. The modes have Bose–Einstein statistics, and the structure is frozen at every temperature. Anharmonicity, the long free paths of sound waves, any electrons' heat and a film's interfaces are left out.", "known_error": "It usually reads low, and it failed its check on films. For about 55 bulk oxide glasses at room temperature, it gave a median 0.8 of the measured value, and 0.65 to 1.1 for eight in ten. About a quarter of those were measured as diffusivities, which we multiplied by our own heat capacities. For 19 oxide and nitride films the median was 0.8 too, but that range was 0.5 to 1.6, and it predicted the changes between one laboratory's films no better than assuming none. In–Zn and In–Ga–Zn oxides read 0.45 to 0.75, and no oxide of Hf or Zr could be checked. Other temperatures are nearly unchecked, and the cold values can be much lower still, as Si₃N₄'s was at 100 K.", "numerical_tests": "In tests on three to fourteen oxide cells each, other k-points, a higher cutoff or HSE06 moved the value at 300 K by under 2%. Twice the atoms moved Al₂O₃'s by 2%, and SiO₂'s by −1 ± 8%. VASP's force constants, with our own sum, agreed within 3% in two cells.", "at_300_k_w_per_m_k": 1.05, "its_standard_error_over_the_cells": 0.02, "by_cell_at_300_k_w_per_m_k": {"1": 0.993, "2": 1.09, "3": 1.08, "4": 1.02, "5": 1.05, "6": 1.07}, "thermal_diffusivity_at_300_k_mm2_per_s": 0.428, "by_temperature_w_per_m_k": {"100 K": 0.441, "150 K": 0.663, "200 K": 0.834, "250 K": 0.96, "300 K": 1.05, "400 K": 1.17, "500 K": 1.24, "600 K": 1.28}}, "minimum_thermal_conductivity": {"method": "Cahill and Pohl's formula, for comparison, with the speeds of sound from Voigt's averages of VASP's r²SCAN+rVV10 elastic constants. For those a learned potential proposed how the ions follow a strain.", "known_error": "For about 75 oxides and nitrides, the value at 300 K was a median 1.0 times the measured one, and 0.7 to 1.6 for eight in ten. Such cells' Young's moduli average about a fifth under the measured ones, so the speeds are probably a tenth low.", "longitudinal_and_transverse_speeds_km_per_s": [6.41, 3.39], "at_300_k_w_per_m_k": 1.2, "at_high_temperature_w_per_m_k": 1.4}, "thermodynamics": {"method": "Our harmonic sums over the same r²SCAN+rVV10 modes of our DFT code, at constant volume.", "known_error": "They weren't checked against measurements. They leave out anharmonicity, expansion, the glass transition and the configurational entropy.", "heat_capacity_j_per_g_k": {"100 K": 0.178, "150 K": 0.291, "200 K": 0.387, "250 K": 0.463, "300 K": 0.521, "400 K": 0.599, "500 K": 0.644, "600 K": 0.673}, "vibrational_entropy_at_300_k_j_per_k_and_mole_of_atoms": 16.0, "zero_point_energy_mev_per_atom": 80.2}, "vibrations": {"method": "Our sums over the same harmonic r²SCAN+rVV10 modes and Allen–Feldman diffusivities of our DFT code, with the cells pooled. A participation ratio is 1 where all atoms share a mode's energy equally.", "known_error": "They weren't checked against measurements. In four cells of various glasses, VASP's wavenumbers agreed within about 5 cm⁻¹ (root mean square). So small a cell describes the lowest band poorly, and overstates a localised mode's participation ratio.", "columns": ["per cent of the modes", "their mean diffusivity in mm²/s", "per cent of the conductivity at 300 K", "their mean participation ratio at Γ", "per cent of the infrared intensity at Γ, by the Born charges of every cell"], "by_wavenumber_per_cm": {"0 to 100": [5.2, 0.734, 12.7, 0.15, 0.6], "100 to 200": [13.8, 0.509, 22.6, 0.33, 3.7], "200 to 300": [15.3, 0.456, 20.9, 0.45, 8.7], "300 to 400": [14.6, 0.413, 16.1, 0.46, 14.5], "400 to 500": [13.4, 0.368, 11.4, 0.41, 17.5], "500 to 600": [11.8, 0.325, 7.5, 0.36, 19.3], "600 to 700": [9.7, 0.285, 4.4, 0.31, 16.3], "700 to 800": [8.5, 0.264, 2.9, 0.26, 11.1], "800 to 900": [5.8, 0.237, 1.4, 0.16, 6.3], "900 to 1000": [1.6, 0.136, 0.2, 0.05, 1.8], "1000 to 1100": [0.1, 0.057, 0.0, 0.02, 0.3]}}, "dielectric_response": {"method": "Perturbation theory in r²SCAN+rVV10 by our DFT code, on a shifted 2×2×2 mesh, with the ions' part from the harmonic modes at Γ. One soft mode can dominate that part in a cell, so these are medians over every cell.", "known_error": "These weren't themselves checked against measurements. In 356 oxide cells both constants were a median 2% above those of a method in VASP, whose static constant erred by about 25% against measured oxides. That one was 1.6 to 1.8 times too high for five of nine films with much La or Zr, and only 0.4 to 0.6 of the four highest measured constants, those of Nb₂O₅, SrTa₂O₆, LaLuO₃ and a bismuth borate.", "electronic_dielectric_constant": 3.51, "static_dielectric_constant": 12.9, "mean_born_charges_e": {"Al": 2.9, "Lu": 3.65, "O": -2.13, "Zr": 4.74}}, "run_times": ["r²SCAN+rVV10 relaxation, perturbation theory with a field and Allen–Feldman sums in our DFT code, 6 runs (98 to 103 atoms): 357 to 523 s each on 16 vCPUs (AMD EPYC)."]}